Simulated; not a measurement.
{"material": "amorphous SiO₂/largely crystalline HfO₂ with an oxide layer of 75% Lu and 25% Ca", "family": "dipole layers between amorphous silica and largely crystalline hafnia", "design": {"dopant": "Ca", "codopant": "Lu", "share": 75}, "added_cations_1e14_per_cm2": {"Ca": 1.81, "Lu": 5.44}, "method": "Learned potentials made this structure. NEP89 quenched the two films, and PET-MAD relaxed them, and then, with every mass set to 25 u, melted the middle of the stack at 5000 K, held it at 3200 K for 4.5 ps, cooled it to 1400 K in 9 ps and then to 100 K, and relaxed it. r²SCAN at 500 eV (PAW, Γ point, dipole correction) then relaxed it for up to 12 steps, towards 0.12 eV/Å. Atoms tagged 0 stayed where the potentials put them, and those tagged 2 moved as one body. The undoped stacks' and crystalline oxides' values were calculated beforehand in the DFT code, with the same PAW files. A threshold shift is the vacuum step of a blank, which is the same stack with a layer of HfO₂, less this stack's.", "check_against_measurements": "This method missed its check: for six elements, differences between mean shifts were 0.32 V off, where 0.25 was allowed and predicting no change gives 0.44. That supports a large change's direction, and not its size. The other quantities are unchecked. No measured shift was compared for Ca. No measured shift was compared for Lu.", "limits": "There is no silicon channel, gate metal or fixed charge, and the layer was put at the interface by hand. The potentials have no explicit long-range electrostatics. PET-MAD's energies favour large dipoles more than r²SCAN's do, so it probably exaggerates differences between layers. The slab's free faces can set its gap. The melt's height is fixed by an assumed volume for each oxide, which the added thickness mostly repeats.", "note": "This is one small glass. Its step scatters from glass to glass by 0.6 to 1.2 V, depending on the layer, so only the mean of many is a prediction. A state's shares are as the DFT code divides it among the atoms, and another division would give other shares.", "zero_of_the_shifts": "The blank only adds HfO₂ to HfO₂, which should shift nothing, yet its vacuum step lies 0.26 ± 0.05 V from that of the stack with no layer, for an unknown cause. So the zero of these shifts is unsure by about that much, and those from the blank were mostly more negative than the measured ones.", "threshold_shift_of_all_cells_V": {"mean": -0.442, "standard_error": 0.078, "cells": 128, "mean_from_the_stack_with_no_layer": -0.178}, "r2SCAN": {"vacuum_step_hafnia_less_silica_eV": -2.771, "slab_gap_eV": 2.829, "highest_filled_state_shares": {"Si": 0.03, "O": 0.92, "Hf": 0.0, "Lu": 0.05, "Ca": 0.0}, "lowest_empty_state_shares": {"Si": 0.0, "O": 0.41, "Hf": 0.59, "Lu": 0.0, "Ca": 0.0}, "threshold_shift_V": 0.679, "largest_force_left_eV_per_angstrom": 0.077, "dopants": {"Ca": {"effective_coordination_number": 3.55, "oxygen_bond_angstrom": 2.257, "share_of_its_oxygens_on_Si": 0.5, "share_of_its_oxygens_on_Hf": 0.62}, "Lu": {"effective_coordination_number": 5.73, "oxygen_bond_angstrom": 2.227, "share_of_its_oxygens_on_Si": 0.78, "share_of_its_oxygens_on_Hf": 0.43}}, "Si_O_Si_bridges": 35, "oxygens_on_one_Si": 26, "O_O_bonds": 0}, "structure_from_the_learned_potentials": {"cell_angstrom": [10.5, 10.5, 29.0], "elements": "Si O Si Si Si O O O O Si O O Si O O O O O Si O O Si O O Si Si O Si O Si O O O O Si O O Si O Si O O O Si Si O Si Si Si O Si O O O Si O O O O O O O O Si O O O O O Si O O O Hf Hf Hf Hf Hf Hf O Hf O Hf O O O O O Hf Hf O O O O Hf O O O Hf O O O O O Hf O O O O Hf Hf Hf Hf O O O O O O O O Hf O Hf O O O Hf O O O O Hf O O O O Hf O Hf O O Hf O O Lu Ca O O Lu O O Lu Lu Lu O Lu O O O Ca O O", "tags": "1111011000111011111000110010011000100100011110010011110001100100001101111212212111112121222112222111121212112122121122111121122111221122222212221111111111111111111", "positions_angstrom": [[6.597, 5.837, 14.067], [9.449, 0.144, 15.222], [8.924, 7.178, 12.585], [2.72, 7.95, 9.415], [8.864, 7.868, 6.514], [10.058, 2.577, 12.317], [6.488, 8.321, 10.045], [5.533, 2.681, 6.851], [7.373, 4.471, 6.212], [2.384, 2.802, 9.067], [3.328, 9.451, 9.358], [9.424, 4.213, 10.444], [9.97, 5.148, 17.074], [10.433, 10.126, 8.742], [5.252, 0.123, 10.686], [8.768, 1.126, 9.958], [5.196, 5.693, 13.331], [3.279, 1.661, 9.847], [7.822, 7.462, 9.612], [9.747, 3.645, 5.563], [7.304, 3.575, 8.656], [9.928, 2.061, 5.943], [5.565, 0.73, 14.17], [2.301, 9.422, 13.167], [4.35, 5.27, 8.971], [6.373, 3.944, 7.362], [4.765, 8.635, 12.262], [0.784, 9.171, 7.73], [3.167, 4.187, 8.852], [3.078, 8.289, 12.376], [7.437, 7.149, 13.434], [6.188, 0.344, 5.833], [8.029, 0.079, 7.678], [1.421, 7.861, 8.416], [9.735, 1.585, 15.986], [2.064, 2.247, 7.604], [4.922, 0.519, 8.185], [4.598, 2.06, 14.28], [10.311, 8.581, 6.593], [8.949, 4.845, 6.344], [3.718, 6.763, 9.051], [3.002, 6.852, 13.115], [6.094, 5.994, 15.618], [8.488, 4.562, 9.196], [4.135, 0.339, 9.539], [1.906, 10.106, 7.047], [2.13, 1.106, 6.47], [0.241, 3.592, 11.2], [5.07, 1.144, 6.685], [5.334, 5.141, 7.703], [5.944, 9.288, 11.231], [9.52, 5.692, 12.843], [5.201, 3.173, 15.305], [7.626, 5.878, 9.611], [7.746, 10.481, 6.072], [3.649, 1.097, 5.887], [9.071, 6.394, 5.839], [4.845, 4.979, 10.475], [2.333, 7.869, 10.982], [9.815, 1.931, 7.572], [0.899, 1.515, 5.472], [4.295, 0.285, 17.531], [9.45, 4.824, 7.901], [9.256, 0.728, 8.511], [8.181, 7.773, 7.999], [7.981, 8.925, 5.633], [10.44, 5.106, 15.474], [4.207, 2.696, 12.892], [8.751, 1.072, 5.355], [3.04, 0.66, 16.505], [8.775, 7.684, 10.991], [1.078, 2.897, 9.997], [2.473, 1.917, 17.409], [7.133, 9.134, 23.216], [3.911, 5.546, 18.834], [8.883, 6.55, 22.117], [5.38, 1.298, 22.114], [3.516, 1.886, 19.168], [5.38, 6.547, 22.118], [8.516, 2.643, 15.712], [7.199, 1.821, 19.212], [3.242, 3.755, 19.226], [6.053, 9.385, 14.162], [9.854, 0.882, 17.526], [1.879, 10.428, 23.585], [5.354, 1.576, 19.996], [0.136, 5.141, 21.637], [2.454, 6.761, 19.83], [0.132, 9.136, 23.216], [1.88, 6.548, 22.121], [0.128, 10.39, 21.632], [8.478, 6.812, 20.03], [1.76, 1.364, 20.002], [3.629, 10.385, 21.63], [0.132, 3.884, 23.218], [7.132, 2.411, 21.826], [1.879, 2.734, 23.642], [5.455, 6.415, 20.01], [6.74, 3.948, 16.272], [5.672, 4.875, 17.951], [9.279, 9.206, 19.13], [8.883, 7.985, 23.644], [0.179, 3.79, 17.647], [5.38, 10.426, 23.587], [7.386, 8.646, 19.787], [0.132, 7.666, 21.826], [7.08, 9.405, 15.863], [6.625, 2.41, 17.525], [8.879, 10.427, 23.591], [5.507, 9.053, 17.359], [8.882, 1.298, 22.116], [3.632, 9.134, 23.215], [7.232, 5.478, 19.168], [1.881, 7.988, 23.645], [1.793, 7.419, 15.389], [5.338, 9.114, 19.622], [7.133, 10.384, 21.631], [3.63, 7.66, 21.829], [0.218, 6.325, 17.887], [8.019, 3.71, 19.535], [3.821, 7.891, 17.933], [1.576, 7.65, 17.363], [0.131, 2.418, 21.823], [8.732, 9.581, 17.024], [7.184, 10.347, 18.381], [7.132, 7.661, 21.827], [8.878, 5.176, 23.588], [3.429, 8.553, 19.842], [4.743, 8.523, 15.418], [9.112, 1.353, 20.033], [5.381, 2.734, 23.64], [3.628, 5.133, 21.635], [0.146, 0.091, 19.406], [1.715, 9.278, 19.052], [7.129, 5.135, 21.633], [3.63, 2.411, 21.827], [5.379, 5.176, 23.59], [3.63, 3.883, 23.218], [8.883, 2.735, 23.644], [1.878, 1.3, 22.113], [0.469, 2.308, 15.249], [5.382, 7.985, 23.641], [7.132, 3.882, 23.216], [1.881, 5.177, 23.597], [8.346, 5.18, 17.29], [3.885, 6.377, 15.156], [10.294, 3.63, 19.816], [2.051, 9.927, 16.363], [2.876, 5.636, 17.094], [1.878, 3.682, 16.188], [10.325, 8.544, 16.642], [10.022, 8.139, 13.317], [0.81, 9.316, 14.703], [1.051, 6.081, 13.69], [3.725, 4.602, 12.22], [1.304, 4.58, 11.979], [9.444, 3.76, 14.023], [7.479, 4.482, 14.23], [7.04, 7.802, 18.02], [7.082, 9.673, 12.327], [9.061, 0.478, 11.874], [3.294, 1.43, 15.1], [2.574, 4.736, 14.483]]}, "structure_after_r2SCAN": {"cell_angstrom": [10.5, 10.5, 29.0], "elements": "Si O Si Si Si O O O O Si O O Si O O O O O Si O O Si O O Si Si O Si O Si O O O O Si O O Si O Si O O O Si Si O Si Si Si O Si O O O Si O O O O O O O O Si O O O O O Si O O O Hf Hf Hf Hf Hf Hf O Hf O Hf O O O O O Hf Hf O O O O Hf O O O Hf O O O O O Hf O O O O Hf Hf Hf Hf O O O O O O O O Hf O Hf O O O Hf O O O O Hf O O O O Hf O Hf O O Hf O O Lu Ca O O Lu O O Lu Lu Lu O Lu O O O Ca O O", "tags": "1111011000111011111000110010011000100100011110010011110001100100001101111212212111112121222112222111121212112122121122111121122111221122222212221111111111111111111", "positions_angstrom": [[6.683, 5.814, 13.969], [9.556, 0.124, 15.077], [8.985, 7.196, 12.506], [2.726, 7.958, 9.394], [8.864, 7.868, 6.514], [10.099, 2.521, 12.241], [6.495, 8.319, 9.98], [5.533, 2.681, 6.851], [7.373, 4.471, 6.212], [2.384, 2.802, 9.067], [3.338, 9.458, 9.37], [9.421, 4.212, 10.438], [10.113, 5.104, 16.924], [10.433, 10.126, 8.742], [5.275, 0.149, 10.671], [8.775, 1.139, 9.954], [5.287, 5.657, 13.231], [3.27, 1.666, 9.863], [7.829, 7.452, 9.58], [9.747, 3.645, 5.563], [7.304, 3.575, 8.656], [9.928, 2.061, 5.943], [5.762, 0.725, 14.116], [2.399, 9.437, 13.091], [4.35, 5.27, 8.971], [6.373, 3.944, 7.362], [4.824, 8.628, 12.186], [0.784, 9.171, 7.73], [3.167, 4.187, 8.852], [3.152, 8.288, 12.298], [7.503, 7.149, 13.361], [6.188, 0.344, 5.833], [8.029, 0.079, 7.678], [1.421, 7.861, 8.416], [9.86, 1.563, 15.838], [2.064, 2.247, 7.604], [4.922, 0.519, 8.185], [4.728, 1.998, 14.185], [10.311, 8.581, 6.593], [8.949, 4.845, 6.344], [3.718, 6.763, 9.051], [3.097, 6.849, 13.026], [6.194, 5.97, 15.523], [8.485, 4.559, 9.19], [4.14, 0.353, 9.54], [1.906, 10.106, 7.047], [2.13, 1.106, 6.47], [0.244, 3.557, 11.136], [5.07, 1.144, 6.685], [5.334, 5.141, 7.703], [5.983, 9.302, 11.152], [9.586, 5.718, 12.774], [5.244, 3.136, 15.238], [7.627, 5.872, 9.62], [7.746, 10.481, 6.072], [3.649, 1.097, 5.887], [9.071, 6.394, 5.839], [4.899, 4.968, 10.444], [2.32, 7.875, 10.956], [9.815, 1.931, 7.572], [0.899, 1.515, 5.472], [4.427, 0.198, 17.399], [9.45, 4.824, 7.901], [9.256, 0.728, 8.511], [8.181, 7.773, 7.999], [7.981, 8.925, 5.633], [10.569, 5.074, 15.332], [4.344, 2.625, 12.793], [8.751, 1.072, 5.355], [3.171, 0.578, 16.372], [8.812, 7.7, 10.928], [1.042, 2.87, 9.924], [2.624, 1.856, 17.258], [7.317, 9.049, 23.044], [4.07, 5.474, 18.666], [9.067, 6.464, 21.945], [5.564, 1.213, 21.943], [3.699, 1.802, 18.994], [5.565, 6.462, 21.946], [8.631, 2.612, 15.591], [7.368, 1.752, 19.036], [3.447, 3.67, 19.053], [6.172, 9.355, 14.039], [10.0, 0.855, 17.371], [2.064, 10.344, 23.414], [5.535, 1.506, 19.841], [0.32, 5.056, 21.466], [2.629, 6.675, 19.693], [0.316, 9.051, 23.045], [2.065, 6.463, 21.95], [0.312, 10.305, 21.461], [8.659, 6.737, 19.869], [1.938, 1.292, 19.836], [3.814, 10.3, 21.459], [0.316, 3.799, 23.047], [7.317, 2.326, 21.655], [2.063, 2.649, 23.47], [5.626, 6.352, 19.855], [6.842, 3.888, 16.135], [5.83, 4.802, 17.807], [9.432, 9.165, 18.978], [9.067, 7.9, 23.472], [0.329, 3.748, 17.485], [5.565, 10.341, 23.416], [7.553, 8.572, 19.625], [0.317, 7.582, 21.655], [7.214, 9.319, 15.724], [6.731, 2.33, 17.377], [9.064, 10.342, 23.42], [5.66, 8.968, 17.203], [9.067, 1.214, 21.945], [3.816, 9.049, 23.043], [7.401, 5.423, 18.989], [2.065, 7.903, 23.474], [1.896, 7.381, 15.272], [5.506, 9.043, 19.477], [7.318, 10.299, 21.459], [3.815, 7.575, 21.658], [0.347, 6.276, 17.755], [8.187, 3.646, 19.35], [3.972, 7.806, 17.788], [1.694, 7.606, 17.235], [0.315, 2.333, 21.652], [8.864, 9.55, 16.859], [7.338, 10.274, 18.226], [7.317, 7.576, 21.656], [9.063, 5.091, 23.417], [3.606, 8.476, 19.683], [4.843, 8.504, 15.29], [9.295, 1.296, 19.87], [5.566, 2.649, 23.469], [3.812, 5.048, 21.463], [0.316, 0.023, 19.222], [1.871, 9.189, 18.924], [7.313, 5.05, 21.461], [3.815, 2.326, 21.656], [5.564, 5.09, 23.419], [3.814, 3.798, 23.047], [9.067, 2.65, 23.472], [2.063, 1.215, 21.941], [0.592, 2.278, 15.101], [5.566, 7.9, 23.47], [7.316, 3.797, 23.045], [2.065, 5.092, 23.426], [8.488, 5.128, 17.129], [3.992, 6.362, 15.027], [10.465, 3.529, 19.635], [2.15, 9.869, 16.273], [3.016, 5.563, 16.95], [2.04, 3.628, 16.024], [10.444, 8.502, 16.524], [10.068, 8.19, 13.214], [0.912, 9.286, 14.581], [1.143, 6.055, 13.562], [3.792, 4.528, 12.17], [1.326, 4.516, 11.926], [9.523, 3.741, 13.89], [7.546, 4.446, 14.118], [7.183, 7.714, 17.884], [7.154, 9.656, 12.224], [9.175, 0.395, 11.81], [3.427, 1.311, 14.954], [2.696, 4.704, 14.329]]}, "run_times": ["melt and quench of 2 cells with the learned potential PET-MAD, 64 runs (163 atoms): 2,431 to 6,362 s each on 4 vCPUs (AMD EPYC, Intel Xeon).", "r²SCAN relaxation, 128 runs (163 atoms): 152 to 1,458 s each on 16 vCPUs (AMD EPYC, Intel Xeon).", "HSE06 single point, 4 runs (163 atoms): 861 to 1,273 s each on 16 vCPUs (AMD EPYC, Intel Xeon)."]}